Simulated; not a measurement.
{"formula": "Li2IrF6", "space_group": "P4_2/mnm", "property": "band gap", "method": {"name": "HSE06, without phonons or spin–orbit coupling", "program": "The DFT code (and the DFT code for the ground state's spin–orbit coupling)", "known_error": "In our one test on a magnet of a 4d or 5d metal HSE06's gap was about 2 eV wider than the measured one, and in 44 magnetic insulators of 3d metals it missed by 0.7 eV on average."}, "notes": ["The least direct gap is taken within one spin.", "HSE06's band edges were sought on its k-mesh, at points where the ground state's bands lie at or near their edges, and where its own levels pointed to a narrower gap. So a place that symmetry doesn't fix is usually taken from those bands, and is only rough.", "Spin–orbit coupling, which is left out, may change this gap.", "An atomic sphere holds only a third to three quarters of a 4d or 5d ion's spin.", "Coordinates of k are in the reciprocal axes of the conventional cell.", "The remaining notes are on the crystal's structure and ground state.", "The magnetic orders were compared without spin–orbit coupling, which is strong on Ir, and can change which is lowest.", "r²SCAN can choose the wrong magnetic order, or give one to a crystal that really has none."], "caution": "The crystal's structure or ground state is in some doubt; see the notes after the results.", "values": {"band_gap_eV": 2.03, "gap_type": "indirect, but nearly direct", "valence_top_at": "Z", "conduction_bottom_at": "near k = (0.25, 0, 0)", "least_direct_gap_eV": 2.05, "least_direct_gap_at": "Γ", "band_gap_with_spin_orbit_eV": null, "sizes_of_the_largest_moments_within_atomic_spheres_μB": {"Ir": 0.54}}, "structure": {"cell": {"a": 4.616, "c": 9.155}, "sites": [["Li", "4e", 0, 0, 0.3335], ["Ir", "2a", 0, 0, 0], ["F", "4f", 0.2951, 0.2951, 0], ["F", "8j", 0.3044, 0.3044, 0.338]], "relaxed_in": "r²SCAN", "starting_structure": "a calculated one from the Alexandria database"}, "ground_state": {"method": "r²SCAN", "program": "The DFT code, and the DFT code for spin–orbit coupling, in r²SCAN's locally collinear form", "energy_above_hull_meV_per_atom": 0, "band_gap_eV": 0.42, "band_gap_with_spin_orbit_eV": 0.83, "magnetic_order": "ferromagnetic", "kind_of_order_is_decided_in_this_method": false}, "notes_on_the_results": {"notes": ["Both edges belong to the minority spin.", "HSE06 with spin–orbit coupling isn't set up here for magnets. The change that the coupling makes in r²SCAN would leave a gap of 2.44 eV, but what it does to this partly filled shell there needn't hold in HSE06.", "The remaining notes are on the crystal's structure and ground state.", "The magnetic order is undecided, since the lowest states are too close to rank with confidence.", "Spin–orbit coupling takes the ground state's largest spin moment from 0.52 to 0.14 μB.", "The two runs' gaps are 0.85 eV with the coupling and 0.44 eV without it, and the gap that is given adds that change to the ground state's own.", "With spin–orbit coupling, Ir's spin density can point many ways within each atom, and r²SCAN has no unique form for that. The run with it takes the locally collinear form, which follows the spin's direction at each point. The gap and Ir's spin can depend strongly on that choice, and on the code. The projected form, which is the DFT code's default and takes only the spin along one axis, tends to give narrower gaps, and the multicollinear form wider ones. None is known to be the most accurate."]}, "run_times": {"this_property": ["HSE06 single point with band energies (18 atoms, 75 k-points, bands at 6 k-points, spin-polarised): 37 s on 16 vCPUs (AMD EPYC)."]}}